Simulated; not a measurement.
{"film": "amorphous In–Mg oxide (In:Mg = 5:1)", "defect": "one H in an oxygen vacancy", "series": "Single H atoms in oxygen vacancies in amorphous In–Mg oxide (In:Mg = 5:1), from site to site", "method": "Plane-wave PAW DFT in our DFT code, at the one k-point (¼, ¼, ¼) and at the film's own fixed lattice. r²SCAN found the structures, with the middle of a smooth cutoff at 330 eV in the searches and then at 540 eV. HSE06, DD-PBE0 and HISS are single points at those structures, at 510 eV. DD-PBE0 has 1/ε∞ = 0.254 of exact exchange, by the film's calculated ε∞, and HISS is a double range-separated hybrid. An even number of electrons was relaxed without spin, and then tested for a lower magnetic state in r²SCAN, but in the hybrids only at saddles with a narrow gap. \"HSE06, relaxed\" is no single point, but has each structure converged again in HSE06. At each charge DFT relaxed starting structures about the site, and for a full shell that stayed there a learned potential proposed more. The lowest form at the site was taken, which needn't be the lowest in the cell. Where hops were searched, it then settled, step by step, into any lower minimum that it reaches with its electrons kept, either over less than 0.2 eV or, if that minimum is no hop away, by a way no higher than its lowest hop. Values are for the settled form unless they say otherwise. Only forms with the H on metal were searched, and a hydroxyl beside trapped electrons may lie lower, as one did by 1.1 eV in r²SCAN in a cell of amorphous SnO₂. Further electrons count as the defect's if a metal within 4.2 Å of the H has a good share of them, so their trap may be a new bond beside it. Some starts at −1 moved metals, an O or the H by 1 to 3 Å to make room for one, and how fast such a form arises is unknown. The learned potential followed up only the first round of those starts, and only where that gave a new or lower form. A formation energy has the Fermi level at the conduction edge, counts O from ½O₂ and H from ½H₂ at rest, and has Kumagai and Oba's correction for a charge's images. A level (q/q′) is the Fermi level at which those charges tie. Levels are counted from the same method's conduction edge in the perfect cell, with its atoms at rest, so a negative one is in the gap and a positive one in the band. That edge is at Γ, from a 2×2×2 mesh. Electrons that spread over more than a quarter of the atoms are the band's, and give no value. Atoms' shares and charges, lengths and harmonic wavenumbers are r²SCAN's. A free energy adds the ideal gas and three modes for each atom that comes or goes, and no other change in the film's vibrations or edges. To see whether the glass itself had relaxed, each full shell's form was undone, with any missing O put back in the best of up to 25 holes. A form one hop away wasn't, and may include such a gain. It's the end of one of the lowest few hops, and others may end lower. A metal counts as bonded to O and to H within 2.65 and 2.45 Å for In and 2.65 and 2.45 Å for Mg. A bond to O is broken or made if it passes that by 0.15 Å on both sides. Coordinates are in Å from the O, the vacant site, the H or the middle of two H.", "film's_making": "The film is modelled by 6 cubic and periodic cells of 145 atoms, with no surface and no hydrogen of their own. They're fully oxidised (In at +3, Mg at +2), so no cation dopes them, and they have no carriers. A learned potential cooled each from a melt, at 30 K/ps from 1,900 to 700 K, at no pressure. Its cations began mixed at random, and cells so small can't show whether they would separate. 2 more of this film's cells were dropped for beginning to crystallise. r²SCAN relaxed the cells to zero pressure, though a cube keeps a shear stress, mostly of 1 to 2 GPa, and aged them: it put a vacancy (neutral, and +2) or a proton at each O, or a hydride beside each metal atom, relaxed, undid that and relaxed again, and kept forms that were over 0.04 eV lower with no O–O or metal–metal bond. A wider search can still find lower ones. A sputtered or ALD film isn't made so, and its structure may differ.", "known_errors": "A random sample of defects was repeated, across some tens of amorphous oxides of In or Sn with various other cations. At the same structures, 34 r²SCAN levels differed in VASP by 0.03 eV, and 70 formation energies by 0.05 (root mean squares; 2 and 4% of the gap). From each method's conduction edge, 136 levels lay on average 0.53 eV higher in r²SCAN than in the RPA with G₀W₀'s edge, and 0.38 higher in HSE06 (20 and 14% of G₀W₀'s gap). DD-PBE0's and HISS's differed from the RPA's by 2 and 4% of it (root mean squares), though their gaps are 19 and 23% wider. None of those was a one-electron level, or that of a hydroxyl's own search. The following tests are of the same methods in amorphous In–Ga–Zn oxides, and not in this film. At 34 sites r²SCAN's search was repeated with twice the effort and another seed. Of their 60 forms, 49 kept their energy within 0.05 eV. Seven came out lower, by up to 0.4 eV (about 30% of r²SCAN's gap), and four higher, by up to 0.75. Forms in five compositions were relaxed again in cells eight times as large, in r²SCAN at the lower cutoff and with no new search. Some bare vacancies then gave their electrons to the band, and fell by 0.4 to 1.5 eV (30% of r²SCAN's gap or more), so the small cell can hold forms that a film wouldn't. They were all three neutral ones whose filled level lay within 0.3 eV of the conduction edge, three of 13 from there to 0.7, and seven of nine at +1 within 0.6, but none of 13 deeper forms. With electrons kept at the defect, 39 levels moved by 0.05 eV (root mean square; 4% of that gap), and 81 formation energies by 0.06, but 20 others, in which more than five atoms move over 0.5 Å, by 0.18 (15%). Those tests were made before starts that rearrange the film were added at −1. With about twice the starts, that form's energy then stayed within 0.05 eV at 11 of 16 sites, fell at two, by up to 0.7 eV (about half of r²SCAN's gap), and rose at three, by up to 0.5. In cells eight times as large, 20 forms with two electrons trapped beside one H were relaxed again too. Five of the nine whose filled level lay over r²SCAN's conduction edge or within 0.3 eV of it gave them to the band, but none of 11 deeper ones. With their electrons kept, their levels moved by 0.05 eV (root mean square; 3% of r²SCAN's gap).", "lab_check": "Nothing that this method gives for defects in this film has been checked against measurements. Against six measured amorphous oxides with Sn or Mg, HSE06's gaps were on average 31% too narrow, and HISS's and DD-PBE0's 12 and 15% off (root mean squares). What follows is of the same method in oxides of In, Ga and Zn alone. We found no measured thermodynamic level or formation energy of this defect in an amorphous film, so those and their trends with composition are unchecked. In crystalline ZnO, r²SCAN makes H on an O site a shallow donor, as is observed. Five of hydrogen's harmonic wavenumbers in crystalline ZnO and In₂O₃ were 5.3% from measured ones in r²SCAN (root mean square, with the stretches' anharmonicity taken out), which just misses our bar of 5%. This defect's two were 8% low and 5% high. HSE06's gap of amorphous InGaZnO₄ is 21% under measured ones, and DD-PBE0's and HISS's are 8 to 9% over.", "cell": {"atoms": "In50 Mg10 O85", "side_Å": 12.32, "film's_density_g/cm³": 6.47}, "site": "cell 5, site 78 (In3Mg), an O that was chosen at random, apart from its cell's others", "that_O_in_the_perfect_film": {"its_metals_(and_how_many_O_each_has)": "In at 2.05 Å (6 O), In at 2.12 Å (5 O), Mg at 2.12 Å (5 O), In at 2.14 Å (5 O)", "Bader_charge_e": -1.33, "electron's_potential_energy_over_the_mean_at_O_eV": -0.43, "atoms_within_3.5_Å_xyz": "O 0.00 0.00 0.00; In -0.36 1.90 -0.67; In -1.17 -1.64 -0.66; Mg 0.00 0.13 2.12; In 2.12 -0.04 -0.29; O 0.76 -2.50 -0.38; O -1.26 1.71 1.80; O 2.02 0.18 2.03; O 1.91 2.09 -0.62; O -0.44 -1.83 2.31; O 2.02 -0.26 -2.42; O -2.52 1.59 -1.24; O -1.73 -0.86 -2.58; O -2.97 -1.38 0.45; O 0.29 1.89 -2.75; In 0.11 -0.18 -3.46"}, "cell's_gap_eV": {"r²SCAN": 1.3, "HSE06": 2.19, "DD-PBE0": 2.91, "HISS": 3.08, "HSE06, relaxed": 2.23}, "calculated_static_permittivity_in_the_correction": 14.6, "charges": [{"charge": "+1", "starting_structures": "28", "hydrogen_is": "H on metal", "hydrogen": [{"nearest_O_Å": 2.537, "its_metals": "In at 1.87 Å (5 O), In at 2.13 Å (4 O), In at 2.18 Å (4 O)", "Bader_charge_e": -0.5}], "from_the_chosen_site_Å": 0.33, "film's_change": {"furthest_move": "O by 0.81 Å", "move_over_0.5_Å": "3 O", "bonds_broken": "2 In–O and 1 Mg–O", "bonds_made": "2 In–O"}, "atoms_within_3.5_Å_xyz": "H 0.00 0.00 0.00; In -0.39 1.81 -0.26; In -1.21 -1.70 -0.41; In 2.18 -0.07 0.02; O 0.73 -2.43 -0.05; Mg 0.00 0.07 2.66; O 1.89 2.00 -0.28; O 1.91 -0.50 -2.03; O -1.15 1.62 2.04; O -2.54 -1.01 0.97; O 1.96 0.13 2.26; O -1.76 -0.91 -2.30; O 0.29 1.86 -2.40; O -2.51 1.53 -0.93; In 0.07 -0.18 -3.13; O -0.37 -1.86 2.69", "H's_wavenumbers_cm⁻¹": [1398, 900, 630], "formation_energy_eV": {"r²SCAN": 3.26, "HSE06": 3.14, "DD-PBE0": 3.47, "HISS": 3.75, "HSE06, relaxed": 3.17}, "of_which_the_images'_correction_in_r²SCAN_eV": 0.09, "a_lower_form_one_hop_away": {"hop": "from H on metal to a hydroxyl", "barrier_in_r²SCAN_eV": 0.98, "formation_energy_eV": {"r²SCAN": 2.62, "HSE06": 2.37, "DD-PBE0": 2.71, "HISS": 3.11, "HSE06, relaxed": 2.39}}, "to_add_for_a_free_energy_eV": {"for its O, against 0.2 bar of O₂": {"100 °C": -0.4}, "for its H, against 0.05 bar of H₂": {"100 °C": 0.3}, "note": "Those two gases can't be in equilibrium together. In H₂, water sets a far lower potential for O, which wasn't calculated."}}, {"charge": "0", "starting_structures": "2, of which 2 gave electrons to the conduction band", "no_form": "r²SCAN found none here, and the hybrids weren't tried."}, {"charge": "−1", "starting_structures": "83, of which 66 gave electrons to the conduction band, 1 went to another place or bonding and 6 trapped their charge elsewhere in the film", "hydrogen_is": "H on metal", "hydrogen": [{"nearest_O_Å": 2.539, "its_metals": "In at 1.85 Å (5 O), In at 1.98 Å (4 O), In at 2.32 Å (3 O)", "Bader_charge_e": -0.5}], "trapped_electrons": {"of_the_highest_filled_level": "In with 3 O has 27% (and gains 0.88 e)"}, "from_the_chosen_site_Å": 0.29, "film's_change": {"furthest_move": "O by 1.30 Å", "move_over_0.5_Å": "2 O", "bonds_broken": "2 In–O", "bonds_made": "1 In–O and 1 Mg–O"}, "atoms_within_3.5_Å_xyz": "H 0.00 0.00 0.00; In -0.53 1.73 -0.38; In 1.98 -0.14 -0.08; In -1.55 -1.70 -0.34; O 0.51 -2.48 -0.21; Mg -0.05 0.01 2.58; O 1.74 1.97 -0.42; O -1.28 1.49 1.95; O 1.90 0.04 2.18; O 1.86 -0.37 -2.21; O 0.08 1.73 -2.51; O -1.89 -1.00 -2.40; O -2.71 1.45 -0.98; O -0.53 -1.92 2.56; In -0.04 -0.35 -3.24", "H's_wavenumbers_cm⁻¹": [1385, 1024, 605], "trapped_electrons'_Kohn–Sham_level_eV": {"r²SCAN": 0.21, "HSE06": -0.19, "DD-PBE0": -0.85, "HISS": -0.58, "HSE06, relaxed": -0.29}, "formation_energy_eV": {"r²SCAN": 5.18, "HSE06": 4.84, "DD-PBE0": 4.55, "HISS": 4.92, "HSE06, relaxed": 4.79}, "of_which_the_images'_correction_in_r²SCAN_eV": 0.07, "to_add_for_a_free_energy_eV": {"for its O, against 0.2 bar of O₂": {"100 °C": -0.4}, "for its H, against 0.05 bar of H₂": {"100 °C": 0.3}, "note": "Those two gases can't be in equilibrium together. In H₂, water sets a far lower potential for O, which wasn't calculated."}}], "level_(+1/−1)_from_the_conduction_edge_eV": {"r²SCAN": 0.96, "HSE06": 0.85, "DD-PBE0": 0.54, "HISS": 0.59, "HSE06, relaxed": 0.81}, "that_level_with_the_lower_forms_one_hop_away_eV": {"r²SCAN": 1.28, "HSE06": 1.23, "DD-PBE0": 0.92, "HISS": 0.9, "HSE06, relaxed": 1.2}, "stable_charge_at_the_conduction_edge,_before_any_hop": {"r²SCAN": "+1", "HSE06": "+1", "DD-PBE0": "+1", "HISS": "+1", "HSE06, relaxed": "+1"}, "those_methods_agree_on_it": true, "formation_energy_of_this_site's_vacancy_with_no_H,_before_any_settling_elsewhere,_by_charge_eV": {"+2": {"r²SCAN": 3.65, "HSE06": 3.68, "DD-PBE0": 4.33, "HISS": 4.76, "HSE06, relaxed": 3.71}, "0": {"r²SCAN": 3.68, "HSE06": 3.49, "DD-PBE0": 3.52, "HISS": 4.05, "HSE06, relaxed": 3.49}}, "energy_of_filling_it_from_H₂,_for_each_H,_with_electrons_at_the_conduction_edge_eV": {"from charge 0 to +1": {"r²SCAN": -0.43, "HSE06": -0.35, "DD-PBE0": -0.05, "HISS": -0.31, "HSE06, relaxed": -0.32}, "from charge +2 to +1": {"r²SCAN": -0.4, "HSE06": -0.53, "DD-PBE0": -0.86, "HISS": -1.02, "HSE06, relaxed": -0.54}}, "notes": ["At charge −1, in r²SCAN, HSE06 and relaxed HSE06, the highest filled level lies over the conduction edge or within 0.3 eV of it, so in a larger cell the band may take its electrons.", "At charge −1, a start in which the vacancy or its H went to another place or bonding lay 0.2 eV lower in the search."], "note_on_the_runs": "A run of rough relaxations has up to four, with the time of all and the steps of the longest.", "run_times": ["rough r²SCAN relaxations of a search, in our DFT code, 38 runs (145 atoms): 81 to 862 s each on 4 vCPUs (AMD EPYC, AMD EPYC 9755, Intel Xeon).", "relaxations with a learned potential, and not DFT (145 atoms): 6 s on one shared H100.", "r²SCAN relaxation and single point, in our DFT code, 4 runs (145 atoms): 176 to 288 s each on 8 vCPUs (AMD EPYC 9755, Intel Xeon).", "single points in HSE06, DD-PBE0, HISS, with the search for lower states, in our DFT code (145 atoms): 485 s on 16 vCPUs (AMD EPYC).", "HSE06 relaxation and single point, in our DFT code (145 atoms): 325 s on 16 vCPUs (AMD EPYC).", "r²SCAN force constants by finite differences, in our DFT code, 3 runs (145 atoms): 222 to 398 s each on 8 vCPUs (Intel Xeon).", "single points in HSE06, DD-PBE0, HISS, with the search for lower states, in our DFT code, 2 runs (145 atoms): 36 to 58 s each on one H100.", "HSE06 relaxation and single point, in our DFT code, 2 runs (145 atoms): 20 to 24 s each on one H100.", "the molecule O₂ in each method, in our DFT code (2 atoms): 59 s on one H200.", "the molecule H₂ in each method, in our DFT code (2 atoms): 42 s on one H200.", "single points in r²SCAN, HSE06, DD-PBE0, HISS, with the search for lower states, in our DFT code (145 atoms): 109 s on one H100.", "single points in HSE06, with the search for lower states, in our DFT code (145 atoms): 37 s on one H100."]}